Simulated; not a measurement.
{"formula": "TlSbBr4", "space_group": "C2/c", "property": "electric field gradients and quadrupole couplings", "method": {"name": "r²SCAN+rVV10", "program": "dft", "known_error": "In our tests on 74 crystals, 83 quadrupole couplings of various elements lay typically 10% from the measured ones, and within 25% four times in five, though small ones can be far off."}, "notes": ["The gradients are for atoms at rest. Vzz is the tensor's principal value of largest size. A coupling is the size of eQVzz/h, for the isotope's tabulated quadrupole moment Q (Stone, IAEA, INDC(NDS)-0833, 2021). A site's number counts its element's sites in the structure's order.", "Spin–orbit coupling is left out, which can move the gradients at and beside Tl and Sb. In our tests it moved some heavy elements' by next to nothing, and Bi's in Bi₂Se₃ by over half.", "We haven't compared a gradient at Tl with measurement, so the known error doesn't cover it.", "The remaining notes are on the crystal's structure and ground state.", "Without spin–orbit coupling, the gap in r²SCAN+rVV10 of a halide of Tl or Pb is typically about 10% too narrow."], "caution": "The crystal's structure or ground state is in some doubt; see the notes after the results.", "structure": {"cell": {"a": 9.394, "b": 14.56, "c": 6.664, "beta": 117.62}, "sites": [["Tl", "4e", 0, 0.1131, 0.25], ["Sb", "4e", 0, 0.4352, 0.25], ["Br", "8f", 0.2793, 0.4272, 0.1964], ["Br", "8f", 0.1115, 0.318, 0.5721]], "relaxed_in": "r²SCAN+rVV10", "starting_structure": "a calculated one from the Alexandria database"}, "values": {"sites": {"Tl": {"Vzz_1e21_V_per_m2": 6.06, "asymmetry": 0.73}, "Sb": {"Vzz_1e21_V_per_m2": -15.7, "asymmetry": 0.24, "isotope": "121Sb", "quadrupole_coupling_size_MHz": 206, "highest_NQR_line_MHz": 61.1}, "Br1": {"Vzz_1e21_V_per_m2": 22.6, "asymmetry": 0.49, "Vzz_axis": "towards a neighbouring Sb", "isotope": "79Br", "quadrupole_coupling_size_MHz": 169, "highest_NQR_line_MHz": 87.8}, "Br2": {"Vzz_1e21_V_per_m2": 44.4, "asymmetry": 0.17, "Vzz_axis": "towards a neighbouring Sb", "isotope": "79Br", "quadrupole_coupling_size_MHz": 331, "highest_NQR_line_MHz": 167}}}, "ground_state": {"method": "r²SCAN+rVV10", "program": "dft", "energy_above_hull_meV_per_atom": 26, "magnetic_order": "none"}, "notes_on_the_results": {"notes": ["By Löwdin's projections, Br1's p orbital along the axis of Vzz holds 1.64 electrons, and the two across it 1.87 each on average; Br2's p orbital along the axis of Vzz holds 1.47 electrons, and the two across it 1.89 each on average. These counts move charge from anions to cations, so they compare only between sites with like neighbours, and to about 0.03 electron. In our tests such counts followed large changes of a gradient, but not always those of about 10%.", "The remaining notes are on the crystal's structure and ground state.", "The crystal's relaxation moved far from the starting structure."]}, "run_times": {"this_property": ["r²SCAN+rVV10 single point with electric field gradients (12 atoms, 96 k-points): 17 s on 16 vCPUs (Intel Xeon).", "r²SCAN+rVV10 single point (12 atoms, 96 k-points): 16 s on 16 vCPUs (Intel Xeon).", "Together these used 8.8 vCPU-minutes."]}}